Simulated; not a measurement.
{"formula": "CuMg3Cl8", "space_group": "C2/m", "property": "refractive index and optical absorption", "method": {"name": "r²SCAN+rVV10 by independent particles, moved to HSE06's gap, without excitons, local fields, phonons or spin–orbit coupling", "program": "dft", "known_error": "We have no test on magnets, and in our tests on 54 other crystals with direct gaps over 1.2 eV, it missed the refractive index measured below the gap by 3% on average."}, "notes": ["The onsets share the error of HSE06's gap. In our tests on 44 magnetic insulators of 3d metals, HSE06 missed the measured gap, mostly an edge of absorption, by 0.7 eV on average, and was usually too wide.", "The remaining notes are on the crystal's structure and ground state.", "Without a U, the gap in r²SCAN+rVV10 of a compound with moments on an open d shell can be several times too narrow.", "r²SCAN+rVV10 can choose the wrong magnetic order, or give one to a crystal that really has none."], "caution": "Some of these results are doubtful; see the notes after them.", "values": {"refractive_index_at_long_wavelengths": 1.76, "electronic_permittivity": 3.09, "refractive_index_at_589_nm": 1.81, "refractive_index_at_589_nm_by_polarisation": {"at 56° from a": 1.73, "at 30° from c": 1.83, "at 22° from b": 1.86}, "birefringence_at_long_wavelengths": 0.102, "birefringence_at_589_nm": 0.132, "abbe_number": 12, "onset_of_direct_absorption_at_1_per_μm_eV": 2.78, "onset_above_band_gap_eV": 0.02, "onset_of_direct_absorption_at_10_per_μm_eV": 3.95, "direct_absorption_at_589_nm_per_μm": 0, "efficiency_of_an_ideal_solar_cell_0.5_μm_thick_by_direct_absorption_percent": 6.0}, "structure": {"cell": {"a": 12.667, "b": 7.083, "c": 7.09, "beta": 125.07}, "sites": [["Cu", "2a", 0, 0, 0], ["Mg", "2b", 0, 0.5, 0], ["Mg", "4e", 0.25, 0.25, 0], ["Cl", "4i", 0.2628, 0, 0.2491], ["Cl", "4i", 0.2602, 0, 0.7638], ["Cl", "8j", 0.0046, 0.2333, 0.773]], "relaxed_in": "r²SCAN+rVV10", "starting_structure": "a calculated one from the Alexandria database"}, "ground_state": {"method": "r²SCAN+rVV10", "program": "dft", "energy_above_hull_meV_per_atom": 18, "magnetic_order": "antiferromagnetic"}, "notes_on_the_results": {"notes": ["Every transition is moved up by 1.89 eV, which makes the least direct gap 2.78 eV, as in HSE06. The band gap in HSE06 is 2.76 eV, and without phonons nothing is absorbed between the two.", "The transition across r²SCAN+rVV10's least direct gap is forbidden or nearly so: its Kane energy 2|p|²/m is under 0.01 eV. No transition at that point up to 3.0 eV higher has a mean Kane energy of 1 eV.", "The polarisations' onsets lie close together: their spread, from where one reaches 1 per μm to where all do, is 0.01 eV.", "Up to 10 eV, the mean ε₂, smoothed by 0.1 eV, has 5 peaks, of which the lowest in energy and the most prominent are 0.63 at 2.9 eV, 0.64 at 3.4 eV, 0.84 at 4.0 eV and 0.79 at 5.3 eV.", "The mean indices, the absorption, its onsets and the efficiency are from n and k averaged over the three principal polarisations, whose permittivities are the eigenvalues of the complex tensor. The electronic permittivity is the mean of those eigenvalues in the static limit, and so needn't be the mean index squared.", "Sunlight (AM1.5G) offers 3.5 mA/cm² above the band gap of 2.76 eV, of which a film 500 nm thick on a mirror, with no reflection at its front, absorbs 2.7. With only the radiative loss of a perfect absorber with that gap, a film's efficiency would be 6.0%. That is as uncertain as the absorption near the edge.", "The shift exceeds the gap that it corrects, so the strength of the absorption near the edge is uncertain. Where that absorption is strong, the index is uncertain too, even at long wavelengths. In a magnet one shift for all transitions is crude, and those within an ion's own shell, which colour many such crystals, are missing. Local fields would lower the index and the absorption most for light polarised perpendicular to its layers. In our tests on four layered semiconductors, that index less the one within the layers was 0.2 to 0.6 too high, so a large birefringence may be half the real one, and a small one many times too small or of the wrong sign."]}, "run_times": {"this_property": ["HSE06 single point with band energies (24 atoms, 18 k-points, bands at 7 k-points, spin-polarised): 61 s on 32 vCPUs (Intel Xeon).", "r²SCAN+rVV10 single point with independent-particle optics (24 atoms, 72 k-points, 36-point k-mesh for the optics, 203 bands, k·p interpolation between the k-points, spin-polarised): 73 s on 16 vCPUs (Intel Xeon).", "r²SCAN+rVV10 single point with independent-particle optics (24 atoms, 72 k-points, 1 k-point for the optics, 35 empty bands, spin-polarised): 79 s on 16 vCPUs (Intel Xeon).", "Together these used 73 vCPU-minutes."]}}